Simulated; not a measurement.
{"formula": "C7H17Br2MnNO4", "space_group": "P2_1", "property": "magnetic ordering temperature, exchange couplings and magnons", "method": {"name": "r²SCAN+rVV10 fit to collinear orders' energies, with a classical Monte Carlo", "program": "The DFT code and UppASD 6.0.2", "known_error": "On insulators in our tests, it came within a quarter of the measured ordering temperature for 8 of 17, and was mostly too high."}, "notes": ["These values belong to the calculated collinear order, which may well not be the real one, and another order would have others.", "The couplings are from the energies of collinear orders, with the relaxed crystal held. 15 runs were made, in cells of up to 128 atoms. The k-meshes have 8 to 27 points.", "The Curie–Weiss temperature is much rougher than an ordering temperature, and can have the wrong sign where couplings compete.", "A coupling's neighbours are the number of such pairs that an atom of its first site has, on average.", "With the same couplings, quantum spins S would have mean-field and Curie–Weiss temperatures (S + 1)/S times as large as these classical ones.", "For Cr, Mn, Fe and Ni, r²SCAN's couplings are about 1.2 to 2.2 times too strong (judging by Alaei et al., arXiv:2504.15764). Classical spins order too low, which partly hides that in the temperature.", "The remaining notes are on the crystal's structure and ground state.", "Without a U, the gap in r²SCAN+rVV10 of a compound with moments on an open d shell can be several times too narrow.", "r²SCAN+rVV10 can choose the wrong magnetic order, or give one to a crystal that really has none."], "caution": "Some of these results are doubtful; see the notes after them.", "values": {"neel_temperature_K": 0.79, "mean_field_temperature_K": 4.3, "curie_weiss_temperature_K": -4.9, "model_keeps_the_order": true, "magnon_bandwidth_meV": 0.42, "fastest_magnon_speed_km_per_s": 0.26, "mean_spins_with_what_they_induce_μB": {"Mn": 5.0}, "chief_couplings": [{"pair": "Mn–Mn", "distance_Å": 5.11, "neighbours": 2, "spins": "opposed", "J_meV": -0.57}, {"pair": "Mn–Mn", "distance_Å": 7.41, "neighbours": 2, "spins": "opposed", "J_meV": -0.03}, {"pair": "Mn–Mn", "distance_Å": 8.19, "neighbours": 2, "spins": "parallel", "J_meV": -0.04}, {"pair": "Mn–Mn", "distance_Å": 9.23, "neighbours": 2, "spins": "parallel", "J_meV": 0.0}]}, "structure": {"cell": {"a": 8.217, "b": 8.192, "c": 9.228, "beta": 91.36}, "sites": [["N", "2a", 0.1742, -0.002, 0.3339], ["H", "2a", 0.0914, 0.2395, 0.3644], ["H", "2a", 0.1068, 0.9845, 0.4265], ["H", "2a", 0.1084, 0.3482, 0.9182], ["H", "2a", 0.1151, 0.9313, 0.2536], ["H", "2a", 0.2079, 0.761, -0.0077], ["H", "2a", 0.2174, 0.3292, 0.6257], ["H", "2a", 0.2646, 0.4866, 0.7516], ["H", "2a", 0.343, 0.2836, 0.7804], ["H", "2a", 0.3472, 0.8383, 0.4313], ["H", "2a", 0.3559, 0.3526, 0.3774], ["H", "2a", 0.3802, 0.5187, 0.0206], ["H", "2a", 0.3902, 0.1113, 0.5365], ["H", "2a", 0.3957, 0.913, 0.2557], ["H", "2a", 0.4015, 0.5907, 0.2011], ["H", "2a", 0.4216, 0.2408, 0.2271], ["H", "2a", 0.4664, 0.7149, 0.0541], ["H", "2a", 0.4415, 0.593, 0.5786], ["Mn", "2a", 0.0025, 0.064, 0.8346], ["C", "2a", 0.1257, 0.2037, 0.1389], ["C", "2a", 0.1778, 0.1767, 0.2953], ["C", "2a", 0.2398, 0.356, 0.74], ["C", "2a", 0.347, 0.9448, 0.361], ["C", "2a", 0.3542, 0.2322, 0.3274], ["C", "2a", 0.3753, 0.6271, 0.0894], ["C", "2a", 0.4259, 0.0972, 0.4237], ["O", "2a", 0.0893, 0.0836, 0.0615], ["O", "2a", 0.0954, 0.3144, 0.8152], ["O", "2a", 0.1271, 0.3513, 0.096], ["O", "2a", 0.2171, 0.7004, 0.0841], ["Br", "2a", 0.1065, 0.5917, 0.4294], ["Br", "2a", 0.2586, 0.8904, 0.7779]], "relaxed_in": "r²SCAN+rVV10", "starting_structure": "a measured one from the Crystallography Open Database"}, "ground_state": {"method": "r²SCAN+rVV10", "program": "dft", "energy_above_hull_meV_per_atom": 119, "magnetic_order": "antiferromagnetic"}, "notes_on_the_results": {"notes": ["They are fitted to E = −Σ J e·e over pairs of unit vectors, so a positive J favours parallel spins. There are 5 couplings, out to 9.2 Å, which take in those of longer bonds. Of the couplings, 1 is too small to tell from none, and taken as none. The fit misses the energies by 0.00 meV per spin, where those energies span 1.2 meV per spin.", "All of one atom's couplings add up to: Mn +1.12 meV. In such a sum each counts as positive where it favours this order. In the model, parallel spins lie 1.2 meV per spin above this order, with the structure held.", "In the model this order is stable against every small turn, so no spiral, canting or other order lies lower.", "In one direction its order has next to no stiffness, since its layers or chains are hardly coupled or since couplings cancel, and a lone layer or chain of such spins never quite orders. So the Monte Carlo's figure is only an estimate: the temperature at which the order spreads across the finite sample that was simulated, or across one of its layers. Whether and where the real crystal orders would depend on its anisotropy and on quantum fluctuations, which are left out.", "The magnons are from linear spin-wave theory without anisotropy. The long waves' speed in the slowest direction couldn't be settled."]}, "run_times": {"this_property": ["r²SCAN+rVV10 single point, 15 runs (spin-polarised): from 24 s (128 atoms, 8 k-points) to 52 s (128 atoms, 12 k-points) on 16 vCPUs (AMD EPYC), summing to 8.0 min.", "UppASD, classical Heisenberg Monte Carlo temperature scan with the model's ground state and spin waves (2 spins and 8 couplings per cell, supercells of some thousands of spins): 19 s on 16 vCPUs (Intel Xeon).", "Together these used 2.2 vCPU-hours."]}}